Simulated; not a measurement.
{"formula": "Sc2TaIr5B2", "space_group": "P4/mbm", "property": "electric field gradients and quadrupole couplings", "method": {"name": "r²SCAN", "program": "dft", "known_error": "These runs use's own PAW data, which differ from the ground state's."}, "notes": ["The gradients are for atoms at rest. Vzz is the tensor's principal value of largest size. A coupling is the size of eQVzz/h, for the isotope's tabulated quadrupole moment Q (Stone, IAEA, INDC(NDS)-0833, 2021). A site's number counts its element's sites in the structure's order.", "Spin–orbit coupling is left out, which can move the gradients at and beside Ta and Ir. In our tests it moved some heavy elements' by next to nothing, and Bi's in Bi₂Se₃ by over half."], "caution": "Some of these results are doubtful; see the notes after them.", "structure": {"cell": {"a": 9.273, "c": 3.252}, "sites": [["Sc", "4g", 0.1756, 0.6756, 0], ["Ta", "2a", 0, 0, 0], ["Ir", "2c", 0, 0.5, 0.5], ["Ir", "8j", 0.0717, 0.2185, 0.5], ["B", "4g", 0.3812, 0.8812, 0]], "relaxed_in": "r²SCAN", "starting_structure": "a calculated one from the Alexandria database"}, "values": {"sites": {"Sc": {"Vzz_1e21_V_per_m2": 0.91, "asymmetry": 0.03, "isotope": "45Sc", "quadrupole_coupling_size_MHz": 4.83, "highest_NQR_line_MHz": 1.04}, "Ta": {"Vzz_1e21_V_per_m2": -6.16, "asymmetry": 0.0, "isotope": "181Ta", "quadrupole_coupling_size_MHz": 472, "highest_NQR_line_MHz": 101}, "Ir1": {"Vzz_1e21_V_per_m2": 16.5, "asymmetry": 0.52, "Vzz_axis": "along c", "isotope": "191Ir", "quadrupole_coupling_size_MHz": 325, "highest_NQR_line_MHz": 170}, "Ir2": {"Vzz_1e21_V_per_m2": 16.5, "asymmetry": 0.61, "Vzz_axis": "along c", "isotope": "191Ir", "quadrupole_coupling_size_MHz": 326, "highest_NQR_line_MHz": 173}, "B": {"Vzz_1e21_V_per_m2": -0.36, "asymmetry": 0.18, "isotope": "11B", "quadrupole_coupling_size_MHz": 0.354, "highest_NQR_line_MHz": 0.178}}}, "ground_state": {"method": "r²SCAN", "program": "dft", "energy_above_hull_meV_per_atom": 24, "magnetic_order": "none"}, "notes_on_the_results": {"notes": ["By Löwdin's projections in the DFT code, Ir1's d orbitals hold 7.88 electrons, and dxy + dx²−y² − (dxz + dyz)/2 − dz² is −0.03, with z along the axis of Vzz; Ir2's d orbitals hold 7.93 electrons, and dxy + dx²−y² − (dxz + dyz)/2 − dz² is −0.03, with z along the axis of Vzz. These counts move charge from anions to cations, so they compare only between sites with like neighbours, and to about 0.03 electron. A positive imbalance makes Vzz more positive, but uneven p orbitals, which aren't counted, often outweigh it.", "The gradient at Ir1 and Ir2 is less sure than the known error says.", "At Sc, Ta and B, a coarser mesh of k-points may change the gradient by up to a quarter, or by 0.04 × 10²¹ V/m² where it is small."]}, "run_times": {"this_property": ["r²SCAN single point with electric field gradients (20 atoms, 650 k-points): 2.0 min on 4 vCPUs (Intel Xeon).", "r²SCAN single point with electric field gradients on a coarser k-mesh as a check (20 atoms, 324 k-points): 2.5 min on 4 vCPUs (Intel Xeon).", "r²SCAN single point (20 atoms, 324 k-points): 30 s on 16 vCPUs (Intel Xeon).", "Together these used 26 vCPU-minutes."]}}